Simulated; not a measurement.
{"fragment": "Mo(CO)6", "formula": "MoC6O6", "face": "hexagonal MoSi₂(10-11)", "about": "Part of a network of reactions for the thermal atomic layer deposition of MoSi2 on itself. The slab was cut from the crystal at rev-vdW-DF2's lattice (a = 4.612, c = 6.600 Å), and is 6.8 Å thick, with its lowest 45% of atoms held and Si outermost. In rev-vdW-DF2 it had the lowest surface energy, by only 0.7%, of 24 endings of 6 low-index faces that aren't polar, each in its smallest cell, at chemical potentials midway between those of the film's equilibria with its two neighbouring solids. In rev-vdW-DF2's tests of this slab with Cl, CO and an adatom, a finer k-mesh than the energies' moved an energy of adsorption by up to 0.02 eV (1.5%), a wider cell (where the site was the same) by 0.02 eV (1.3%), and more held layers by 0.03 eV (2.0%), where the percentages are of those energies' mean size. The solid MoSi2 of a cycle's reactions is the usual form, against which this one's static energy is +0.028 eV an atom in rev-vdW-DF2. The film is taken to be this form of the crystal, though it may grow in another, or be amorphous.", "method": "Plane-wave PAW DFT. rev-vdW-DF2 made the structures and vibrations, from starts that learned potentials proposed, and r²SCAN+rVV10, optB88-vdW and RPBE are single points on those structures. optB88-vdW is close kin to rev-vdW-DF2, so their agreement shows little, and RPBE has no dispersion, so it binds large fragments too weakly. A star marks what is adsorbed. Each fragment is alone in its cell on a clean face, where a film that grows is crowded and rough. Energies are electronic, with no zero-point energy unless they say so. The slab is Mo30Si70, with its lowest 45 atoms held, in a cell of 1.78 nm² by 27.5 Å, with a dipole correction. Its k-mesh is 2×2 shifted for structures and 2×2 shifted for energies, which are extrapolated from a Gaussian smearing of 0.2 eV. Each energy had a search for lower electronic states. rev-vdW-DF2's also tested for a magnet, and the other methods have spin only where it found one. Free molecules and solids were relaxed in rev-vdW-DF2 too, in cells and meshes of their own, and each method has one cutoff for them and the slab. Atoms count as bonded within 1.22 times the sum of their covalent radii plus 0.1 Å, and hollows of different stacking aren't told apart. Wavenumbers are with the slab held still, so by the reduced mass the stretch of a bond to one of its atoms is too low, by up to about half where that atom is much the lighter.", "search": "The learned potential PET-MAD relaxed 112 starts, which were made by bringing the free molecule down onto the face, so a form that lies behind a barrier isn't among them. It then tried 96 changes to the lowest. Another learned potential relaxed 144 more starts. DFT relaxed 4 of the proposed structures. Its metal stayed off the slab. ", "known_errors": ["Against 9 binding energies of H, O and small molecules on Ru, Rh and Ir, derived from measurements, the mean absolute error was 0.33 eV (29% of the mean size) in rev-vdW-DF2, 0.49 (43%) in r²SCAN+rVV10, 0.33 (29%) in optB88-vdW and 0.29 (25%) in RPBE. In rev-vdW-DF2, all of them were too strong. RPBE's error is mostly that of NH₃ and two alkanes, which it binds too weakly or not at all. In rev-vdW-DF2, 7 differences between them of over 0.2 eV (0.61 on average) were 25% off, and 100% had the right sign. So rev-vdW-DF2 missed our pass mark (0.2 eV and 25%, with differences under 50% off and 85% right in sign). Trends between faces are barely tested. No measured case had a halogen, a precursor or a large ligand, or was on Mo or a compound.", "In all 26 whole reactions that were checked against tabulated enthalpies (of metal halides, carbonyls and RuO₄), all four methods put the way from the gaseous precursor to the film too far uphill, by a mean 1.6 to 1.9 eV a molecule (47% to 57% of the mean size). Their spread doesn't show this error, and how it's shared among the steps is unknown.", "A random 75 early fragments were searched again, about three times as hard and from another seed. In rev-vdW-DF2 that found a state over 0.1 eV lower (3% of a mean formation energy) in 6 of them, by at most 0.8 eV. The larger ones among them had had about 50 to 65 starts on PET-MAD, where later ones have 112."], "adsorption_energy_eV": {"reaction": "Mo(CO)6(g) → Mo(CO)6*", "rev-vdW-DF2": -0.4, "r²SCAN+rVV10": -0.46, "optB88-vdW": -0.55, "RPBE": 0.21, "range": "0.76 eV, 188% of their mean size (0.15 eV without RPBE)", "signs": "differ, but only by RPBE's"}, "formation_energy_eV": {"reaction": "Mo(solid) + 6 CH4(g) + 6 H2O(g) → Mo(CO)6* + 18 H2(g)", "rev-vdW-DF2": 11.03, "r²SCAN+rVV10": 12.7, "optB88-vdW": 10.18, "RPBE": 11.98, "range": "2.52 eV, 22% of their mean size (2.52 eV without RPBE)", "signs": "agree"}, "desorption": {"about": "Whole, by detailed balance with an ideal gas, assuming that every collision sticks with no barrier, on 15 sites a nm². It may react sooner. The adsorbate's atoms vibrate harmonically on a rigid slab, with imaginary modes and those under 50 cm⁻¹ raised to that, which understates the entropy of what is loosely bound.", "°C": [200, 300, 400], "rev-vdW-DF2_zero_point_change_on_adsorbing_eV": 0.02, "free_energy_of_adsorption_at_10_Pa_eV": {"rev-vdW-DF2": [0.85, 1.1, 1.34], "r²SCAN+rVV10": [0.79, 1.04, 1.28], "optB88-vdW": [0.71, 0.95, 1.2]}, "log10_rate_constant_per_s": {"rev-vdW-DF2": [12.8, 13.3, 13.7], "r²SCAN+rVV10": [12.2, 12.8, 13.2], "optB88-vdW": [11.2, 12.0, 12.6], "range": [1.6, 1.3, 1.1]}, "unbound_at_this_structure_or_too_weakly_bound_for_a_rate_in": ["RPBE"]}, "in_rev-vdW-DF2": {"bonded": "no bond to the slab", "bonds_to_the_slab_Å": "none, and the nearest contact is 3.48 Å", "own_bonds_Å": {"Mo1–C2": 2.06, "C2–O3": 1.15, "Mo1–C4": 2.06, "C4–O5": 1.15, "Mo1–C6": 2.06, "C6–O7": 1.15, "Mo1–C8": 2.06, "C8–O9": 1.15, "Mo1–C10": 2.06, "C10–O11": 1.15, "Mo1–C12": 2.06, "C12–O13": 1.15}, "bader_charge_e": -0.07, "bader_charges_e": {"Mo1": 1.4, "C2": 0.87, "O3": -1.1, "C4": 0.86, "O5": -1.12, "C6": 0.86, "O7": -1.13, "C8": 0.87, "O9": -1.1, "C10": 0.87, "O11": -1.12, "C12": 0.87, "O13": -1.1}, "work_function_eV": {"clean": 5.08, "with_it": 5.05}, "largest_move_of_a_slab_atom_Å": 0.01, "wavenumbers_cm-1": "3 12 21 23 26 30 56 59 60 74 76 78 83 83 87 331 332 335 382 385 386 398 400 414 466 466 467 508 508 510 597 598 599 1967 1974 1985 2003 2005 2098", "poses_and_their_eV_above_it_on_the_structures_mesh": [["no bond to the slab", 0.0], ["no bond to the slab", 0.03]], "structure_Å": "Mo1 0.00 0.00 4.34; C2 -1.59 0.10 5.64; O3 -2.47 0.16 6.37; C4 -0.96 1.37 3.13; O5 -1.50 2.17 2.51; C6 1.63 -0.12 3.08; O7 2.58 -0.18 2.43; C8 0.94 -1.31 5.62; O9 1.47 -2.03 6.34; C10 -0.89 -1.61 3.41; O11 -1.39 -2.54 2.95; C12 0.90 1.57 5.31; O13 1.41 2.45 5.85"}, "run_times": ["a search for a fragment's poses with the learned potential PET-MAD (113 atoms): 1,086 s on 16 vCPUs (AMD EPYC).", "relaxations with a learned potential, and not DFT (113 atoms): 36 s on one shared H100.", "rev-vdW-DF2 relaxation of a slab, 5 runs (100 to 113 atoms): 159 to 1,286 s each on 16 vCPUs (AMD EPYC, Intel Xeon).", "rev-vdW-DF2 single point on a slab, with a search for lower electronic states, 3 runs (100 to 113 atoms): 29 to 218 s each on 16 vCPUs (AMD EPYC).", "r²SCAN+rVV10 single point on a slab, with a search for lower electronic states, 2 runs (100 to 113 atoms): 125 to 431 s each on 16 vCPUs (Intel Xeon).", "optB88-vdW single point on a slab, with a search for lower electronic states, 2 runs (100 to 113 atoms): 38 to 52 s each on 16 vCPUs (AMD EPYC).", "RPBE single point on a slab, with a search for lower electronic states, 2 runs (100 to 113 atoms): 56 to 57 s each on 16 vCPUs (Intel Xeon).", "rev-vdW-DF2 force constants of an adsorbate by finite differences in the DFT code, 3 runs (113 atoms): 541 to 1,230 s each on 16 vCPUs (AMD EPYC, Intel Xeon)."]}